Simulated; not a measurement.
{"formula": "RbLiHfS3", "space_group": "Cmcm", "property": "point defect", "of": {"defect": "Mg on Li's site"}, "method": {"name": "r²SCAN supercell at one k-point, searched from several starting structures in PBEsol, corrected for its size, and set against HSE06's band edges", "program": "VASP 6.6.1, with our DFT code for the band edges and the permittivity, and pydefect 0.10.1 for the correction"}, "notes": ["Charges from +1 to −1 were calculated, in a supercell of 60 atoms whose images lie 10.0 Å apart. There, at one mean-value k-point, away from Γ, VASP relaxed ten defect structures with PBEsol, and then, with r²SCAN, the best at each charge that the defect held. A relaxation stops, often at its first step in the second functional, once it is predicted to gain under 4 meV more in the first or 8 meV in the second, and that gain is counted. One that runs out of steps may have up to 50 meV left. The size correction (after Kumagai and Oba) uses a static permittivity of 7 to 42 by axis.", "The remaining notes are on the crystal's structure and ground state.", "The gap in r²SCAN is typically 20 to 30% too narrow, by our tests."], "caution": "Some of these results are doubtful; see the notes after them.", "structure": {"cell": {"a": 3.789, "b": 14.504, "c": 9.967}, "sites": [["Rb", "4c", 0, 0.2624, 0.25], ["Li", "4c", 0, 0.5432, 0.25], ["Hf", "4a", 0, 0, 0], ["S", "4c", 0, 0.9517, 0.25], ["S", "8f", 0, 0.3837, 0.5433]], "relaxed_in": "r²SCAN", "starting_structure": "a calculated one, made by putting other elements into a structure from the Materials Project or the Crystallography Open Database and relaxing it with the learned potential PET-OMat"}, "values": {"host_band_gap_eV": 2.51, "stable_charges": [1, 0], "further_charges_may_be_stable": true, "transition_levels": [{"charges": "+1/0", "above_valence_band_eV": 2.5, "below_conduction_band_eV": 0.02, "kind": "shallow donor"}], "formation_energy_with_fermi_level_at_valence_band_top_eV": {"+1": -1.7, "0": 0.8}, "formation_energy_with_fermi_level_in_mid_gap_eV": -0.44, "growth_for_these_energies": {"favours_the_defect": "most", "chemical_potentials_from_elements_at_0_K_eV": {"Mg": -0.91, "Li": -1.04}, "in_equilibrium_with": ["the phases into which the crystal would decompose, in its place", "solid Li₂HfS₃ from Alexandria", "solid Rb₂HfS₃ from Alexandria", "solid RbHf₂S₄ (structure by analogy)", "solid RbLiMgS₂ from OQMD"]}}, "ground_state": {"method": "r²SCAN", "program": "our DFT code", "energy_above_hull_meV_per_atom": 6, "magnetic_order": "none"}, "notes_on_the_results": {"notes": ["Aligned by the mean electrostatic potential, HSE06's valence-band top lies 0.34 eV below r²SCAN's, and its conduction-band bottom 0.21 eV above r²SCAN's, whose gap is 1.96 eV with the supercell's settings. These values leave out spin–orbit coupling, which narrows the ground state's gap by 0.02 eV. Unless it is said below, a deep level stays put while those edges move, so its depth changes by that edge's shift.", "The level (+1/0) is shallow: no deeper state of its electron was found by a search that began in PBEsol, and a hydrogen-like model with a calculated band mass of 0.58 free-electron masses binds it by roughly 0.016 eV.", "At a charge of +1, it has 4 S at 2.35 Å, where Li had 4 S at 2.32 Å.", "These energies put the crystal 6 meV per atom above its competing phases of other formulas, which is within the functional's error, so it is taken as level with them, which narrows the chemical potentials' range or fixes them.", "At a charge of −1 the extra electrons spread widely from each of the search's usual starting structures that settled in PBEsol, whose conduction band lies too low. So four distorted starting structures were relaxed again at a k-point where that band lies 0.42 eV higher. None gave a settled structure with those electrons localised in the gap. A DX centre isn't ruled out.", "With the Fermi level less than 1.70 eV above the valence-band top its energy is below zero, so it would form until it had pushed the Fermi level back.", "Only the nearest neighbours are listed, so longer bonds may be left out. HSE06 often makes so wide a gap too narrow, by a few tenths of an eV or, in the widest, by over 2 eV, so levels may lie further from one edge or both than is given, and one just inside the true gap may be missed. The edges' error also passes into the formation energies of charged states, and of those with a shallow or localised carrier.", "Another form of this crystal is 2 meV per atom lower, so this one may be unstable to a distortion that this supercell can't hold."], "on_the_method": {"known_error": "Twenty donors' levels were 0.15 eV from measured ones on average, but the seven deeper than 0.1 eV were 0.4 off and the worst 1.4; formation energies were 0.5 eV off for Schottky and Frenkel pairs, nearly all in halides, and a like calculation of neutral oxygen vacancies was 0.8 eV off."}}, "run_times": {"this_property": ["Our DFT code, r²SCAN single point (12 atoms, 48 k-points): 9 s on 4 vCPUs (AMD EPYC).", "Our DFT code, HSE06 single point with band energies (12 atoms, 48 k-points, bands at 3 k-points): 77 s on 16 vCPUs (AMD EPYC).", "Our DFT code, r²SCAN single point with band energies (12 atoms, 80 k-points, bands at 4 k-points): 11 s on 4 vCPUs (AMD EPYC).", "Our DFT code, r²SCAN DFPT Γ-point phonons, permittivity and Born charges with their ground state (12 atoms, 81 k-points, 375-point k-mesh for the density and further k-points of its own for the field's response): 87 s on 16 vCPUs (AMD EPYC).", "pydefect, finite-size charge corrections, 9 runs: 2 to 3 s each on 4 vCPUs (Intel Xeon), summing to 19 s.", "Its runs, timed or not, include those on the perfect crystal, and any on an element, but not those behind its hull of competing phases."]}}